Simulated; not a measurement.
{"formula": "KHf2(PO4)3", "space_group": "R-3c", "property": "electric field gradients and quadrupole couplings", "method": {"name": "r²SCAN", "program": "dft", "known_error": "In our tests on 74 crystals, 83 quadrupole couplings of various elements lay typically 10% from the measured ones, and within 25% four times in five, though small ones can be far off."}, "notes": ["The gradients are for atoms at rest. Vzz is the tensor's principal value of largest size. A coupling is the size of eQVzz/h, for the isotope's tabulated quadrupole moment Q (Stone, IAEA, INDC(NDS)-0833, 2021). A site's number counts its element's sites in the structure's order.", "Spin–orbit coupling is left out, which can move the gradients at and beside Hf. In our tests it moved some heavy elements' by next to nothing, and Bi's in Bi₂Se₃ by over half.", "The remaining notes are on the crystal's structure and ground state.", "The gap in r²SCAN is typically 20 to 30% too narrow, by our tests."], "structure": {"cell": {"a": 8.73, "c": 23.877}, "sites": [["K", "6b", 0, 0, 0], ["Hf", "12c", 0, 0, 0.1494], ["P", "18e", 0.287, 0, 0.25], ["O", "36f", 0.0258, 0.1982, 0.9041], ["O", "36f", 0.0431, 0.2103, 0.1987]], "relaxed_in": "r²SCAN", "starting_structure": "a calculated one from the Materials Cloud three-dimensional crystals database, as copied in the data set Massive Atomic Diversity"}, "values": {"sites": {"K": {"Vzz_1e21_V_per_m2": -2.91, "asymmetry": 0.0, "Vzz_axis": "along c", "isotope": "39K", "quadrupole_coupling_size_MHz": 4.25, "highest_NQR_line_MHz": 2.12}, "Hf": {"Vzz_1e21_V_per_m2": -4.31, "asymmetry": 0.0, "isotope": "177Hf", "quadrupole_coupling_size_MHz": 351, "highest_NQR_line_MHz": 75.3}, "P": {"Vzz_1e21_V_per_m2": 0.45, "asymmetry": 0.75}, "O1": {"Vzz_1e21_V_per_m2": 9.47, "asymmetry": 0.1, "isotope": "17O", "quadrupole_coupling_size_MHz": 5.86, "highest_NQR_line_MHz": 1.76}, "O2": {"Vzz_1e21_V_per_m2": 9.33, "asymmetry": 0.06, "isotope": "17O", "quadrupole_coupling_size_MHz": 5.77, "highest_NQR_line_MHz": 1.73}}}, "ground_state": {"method": "r²SCAN", "program": "dft", "energy_above_hull_meV_per_atom": 0, "magnetic_order": "none"}, "run_times": {"this_property": ["r²SCAN single point with electric field gradients (36 atoms, 108 k-points): 10 s on 16 vCPUs (AMD EPYC)."]}}